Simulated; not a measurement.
{"material": "LaRu₂ on O-terminated diamond(001)", "family": "contacts to diamond", "design": {"semiconductor": "diamond", "face": "(001)", "contact": "LaRu2", "termination": "O"}, "name": "LaRu₂ on O-terminated diamond(001)", "semiconductor": "diamond", "semiconductor_face": "(001)", "contact": "LaRu2", "contact_structure": "relaxed from COD 1523459", "contact_space_group": "Fd-3m", "spin": "none, so any magnetic order is left out", "terminating_element": "O", "segregated_element": null, "method": "Periodic cells of alternating semiconductor and contact, each with two interfaces and its own orientation of the contact, which takes the strain. The learned potential PET-MAD chose each cell's endings and arrangement. Our DFT code then relaxed all but the semiconductor's middle in r²SCAN (PAW, 480 eV). A barrier joins r²SCAN's Fermi level to the bulk's HSE06 band edges through the electrostatic potential in that middle, with spin–orbit coupling in the valence edge. It and the interface energy are means of the cell's two interfaces. The interface energy is against the bulk semiconductor and the strained contact, whose strain energy is the learned potential's, at the chemical potentials given, which are in the middle of any range that is left free, and against the pure element for any added atoms. That with no reservoir has each cell at the potentials that favour it least, of those that the two crystals allow. A relaxation has settled once its forces are under 0.12 eV/Å and the next step promises under 0.03 eV, or once they are under 0.35 eV/Å and two steps have gained under 0.03 eV.", "check_against_measurements": {"summary": "This method failed its comparison with measurements on such contacts. Against published hole barriers of 38 contacts on bare or terminated diamond, it was 0.62 eV off (root mean square), and 0.31 eV too high on average. The difference between two contacts or terminations was 0.66 eV off, which ties with the 0.67 eV of predicting none. Compounds and interface energies are unchecked. That comparison came before terminated faces were made to keep their order, and a rerun of most of those cases was no better. The calculated gap is 5.30 eV, against a measured 5.47 (as quoted by Baumann and Nemanich, Journal of Applied Physics 83, 2072, 1998). So these values are this method's, and aren't known to be a real contact's.", "properties": {}}, "notes": ["with one cell, the barrier is that of the arrangement found, and another search could give a different one", "the interface energy includes the added atoms' binding, against their own gas or crystal, so it can be negative", "every interface is clean and at 0 K; the search lets the outer 3 to 4 Å of each crystal mix, which for a reactive metal can take up most or all of the contact, as that may be only 11 Å thick", "the search is short and can miss the lowest arrangement, and the barriers have no image lowering or band bending", "the k-mesh is shifted to leave out the zone's centre, so states at a band's very edge aren't sampled; a negative barrier means that the Fermi level lies in the band, and its size is rough", "VASP supplied the band edges' small steps from the k-mesh to the true extrema, and the spin–orbit shift", "each face has one terminating atom for each of its outer atoms, and the search favoured arrangements that keep that layer on it under the contact"], "caution": "Some of these results are doubtful; see the notes after them.", "electron_barrier_eV": 4.32, "hole_barrier_eV": 0.98, "hse06_band_gap_eV": 5.3, "interface_energy_J_per_m2": -3.77, "interface_energy_with_no_reservoir_J_per_m2": -3.73, "values_are": "means over the cells", "cells_without_a_result": 0, "barrier_standard_error_eV": 0.52, "barrier_standard_error_is": "from the 0.52 eV by which such a contact's cells usually scatter", "chemical_potentials_against_the_elements_eV": {"C": 0.0, "La": -0.15, "Ru": -0.08}, "cells": [{"contact_face": "(100)", "contact_strains_percent": [3.7, 3.7], "area_angstrom2": 31.7, "formula": "C85La9O10Ru16", "electron_barrier_eV": 4.32, "hole_barrier_eV": 0.98, "interface_energy_J_per_m2": -3.77, "k_mesh": [6, 6, 1], "largest_force_eV_per_angstrom": 0.228, "relaxation_settled": false, "thickest_mixed_layer_angstrom": 0.0, "contact_atoms": 25, "contact_atoms_over_3.6_angstrom_from_the_semiconductors": 21, "structure_from_the_learned_potential": {"lattice_angstrom": [[2.518, 5.035, 0.0], [-5.035, 2.518, 0.0], [3.041, -0.247, 34.499]], "species": ["Ru", "Ru", "Ru", "Ru", "La", "La", "O", "O", "O", "O", "O", "C", "C", "C", "C", "C", "C", "C", "C", "C", "C", "C", "C", "C", "C", "C", "C", "C", "C", "C", "C", "C", "C", "C", "C", "C", "C", "C", "C", "C", "C", "C", "C", "C", "C", "C", "C", "C", "C", "C", "C", "C", "C", "C", "C", "C", "C", "C", "C", "C", "C", "C", "C", "C", "C", "C", "C", "C", "C", "C", "C", "C", "C", "C", "C", "C", "C", "C", "C", "C", "C", "C", "C", "C", "C", "C", "C", "C", "C", "C", "C", "C", "C", "C", "C", "C", "O", "O", "O", "O", "O", "La", "La", "Ru", "Ru", "Ru", "Ru", "La", "Ru", "Ru", "La", "Ru", "Ru", "La", "Ru", "Ru", "La", "Ru", "Ru", "La"], "cartesian_positions_angstrom": [[-2.923, 3.365, -12.543], [-1.47, 6.292, -12.537], [1.26, 3.098, -12.132], [-0.747, 4.118, -11.805], [-1.317, 1.293, -9.9], [-2.902, 4.95, -9.382], [-4.613, 2.382, -8.475], [-2.35, 2.651, -8.433], [0.059, 2.534, -8.366], [0.984, 4.996, -7.839], [-1.176, 5.05, -7.798], [2.382, 4.996, -7.267], [-2.057, 2.55, -7.099], [-0.389, 2.528, -7.059], [-2.422, 5.026, -7.041], [-0.055, 5.034, -6.976], [-0.046, 1.247, -6.292], [-2.526, 6.29, -6.264], [-2.457, 3.775, -6.235], [-2.487, 1.291, -6.2], [-0.052, 3.761, -6.17], [-3.767, 3.765, -5.409], [1.251, 3.759, -5.355], [-1.263, 6.348, -5.35], [-1.253, 1.225, -5.312], [-1.263, 3.783, -5.272], [-3.773, 5.026, -4.475], [-3.782, 2.531, -4.468], [1.255, 5.019, -4.447], [-1.263, 5.053, -4.433], [-1.252, 2.508, -4.429], [0.0, 5.036, -3.561], [-2.518, 2.518, -3.561], [-2.518, 5.036, -3.561], [0.0, 0.0, -3.561], [0.0, 2.518, -3.561], [0.0, 6.294, -2.67], [-2.518, 3.777, -2.67], [-2.518, 6.294, -2.67], [0.0, 1.259, -2.67], [0.0, 3.777, -2.67], [1.259, 3.777, -1.78], [-1.259, 1.259, -1.78], [-1.259, 3.777, -1.78], [-1.259, 6.294, -1.78], [-3.777, 3.777, -1.78], [1.259, 5.036, -0.89], [-1.259, 2.518, -0.89], [-1.259, 5.036, -0.89], [-3.777, 2.518, -0.89], [1.259, 2.518, -0.89], [-2.518, 5.036, 0.0], [0.0, 0.0, 0.0], [0.0, 2.518, 0.0], [0.0, 5.036, 0.0], [-2.518, 2.518, 0.0], [-2.518, 6.294, 0.89], [0.0, 1.259, 0.89], [0.0, 3.777, 0.89], [-2.518, 1.259, 0.89], [-2.518, 3.777, 0.89], [-1.259, 3.777, 1.78], [-1.259, 6.294, 1.78], [-3.777, 3.777, 1.78], [1.259, 3.777, 1.78], [-1.259, 1.259, 1.78], [-1.259, 5.036, 2.67], [-3.777, 2.518, 2.67], [1.259, 2.518, 2.67], [1.259, 5.036, 2.67], [-1.259, 2.518, 2.67], [0.0, 2.518, 3.561], [0.0, 5.036, 3.561], [-2.518, 2.518, 3.561], [-2.518, 5.036, 3.561], [0.0, 0.0, 3.561], [0.001, 1.257, 4.427], [-0.015, 6.292, 4.447], [-2.495, 3.779, 4.451], [-2.53, 6.288, 4.464], [0.008, 3.782, 4.469], [-1.27, 1.246, 5.276], [-3.745, 3.783, 5.309], [-1.31, 6.298, 5.356], [-1.243, 3.774, 5.361], [1.278, 3.764, 5.404], [-1.239, 2.468, 6.181], [-3.796, 2.549, 6.205], [1.255, 5.088, 6.247], [-3.769, 4.983, 6.29], [-1.264, 5.027, 6.278], [-2.509, 2.448, 6.994], [0.002, 5.12, 7.063], [-0.015, 2.14, 7.073], [-0.004, 0.473, 7.098], [-2.506, 4.905, 7.239], [-2.544, 1.32, 7.819], [-2.449, 3.504, 7.839], [-0.049, 2.561, 8.39], [-2.508, 5.5, 8.412], [-0.009, 0.193, 8.448], [0.404, 4.598, 9.386], [-3.665, 3.771, 9.902], [-1.416, 5.757, 11.812], [-1.692, 1.408, 12.158], [-0.678, 3.523, 12.232], [1.646, 4.187, 12.624], [-3.454, 3.587, 13.453], [0.052, 3.395, 14.653], [-1.174, 0.941, 14.618], [-1.6, 5.815, 15.276], [-1.94, 2.834, 16.306], [0.811, 1.462, 16.252], [0.937, 4.553, 17.282], [-3.549, 2.057, 18.238], [-2.287, 4.602, 18.239], [-0.402, 2.068, 18.955], [2.021, 3.984, 20.105], [-0.45, 5.231, 19.916], [-2.957, 3.331, 20.963]]}, "structure_relaxed_in_r2scan": {"lattice_angstrom": [[2.518, 5.035, 0.0], [-5.035, 2.518, 0.0], [3.665, -0.423, 34.751]], "species": ["Ru", "Ru", "Ru", "Ru", "La", "La", "O", "O", "O", "O", "O", "C", "C", "C", "C", "C", "C", "C", "C", "C", "C", "C", "C", "C", "C", "C", "C", "C", "C", "C", "C", "C", "C", "C", "C", "C", "C", "C", "C", "C", "C", "C", "C", "C", "C", "C", "C", "C", "C", "C", "C", "C", "C", "C", "C", "C", "C", "C", "C", "C", "C", "C", "C", "C", "C", "C", "C", "C", "C", "C", "C", "C", "C", "C", "C", "C", "C", "C", "C", "C", "C", "C", "C", "C", "C", "C", "C", "C", "C", "C", "C", "C", "C", "C", "C", "C", "O", "O", "O", "O", "O", "La", "La", "Ru", "Ru", "Ru", "Ru", "La", "Ru", "Ru", "La", "Ru", "Ru", "La", "Ru", "Ru", "La", "Ru", "Ru", "La"], "cartesian_positions_angstrom": [[-2.915, 3.162, -12.277], [-1.404, 6.172, -12.228], [1.402, 2.895, -12.398], [-0.652, 3.936, -12.288], [-1.253, 1.245, -9.868], [-2.904, 4.882, -9.395], [-4.606, 2.423, -8.478], [-2.316, 2.604, -8.446], [0.07, 2.556, -8.372], [0.991, 4.968, -7.834], [-1.179, 5.053, -7.806], [2.366, 5.002, -7.265], [-2.041, 2.539, -7.098], [-0.385, 2.529, -7.064], [-2.437, 5.021, -7.067], [-0.066, 5.029, -6.982], [-0.043, 1.243, -6.298], [-2.53, 6.291, -6.282], [-2.454, 3.777, -6.239], [-2.487, 1.282, -6.213], [-0.053, 3.759, -6.174], [-3.776, 3.763, -5.41], [1.254, 3.757, -5.358], [-1.262, 6.343, -5.362], [-1.253, 1.224, -5.315], [-1.263, 3.788, -5.269], [-3.776, 5.024, -4.477], [-3.782, 2.53, -4.47], [1.261, 5.018, -4.445], [-1.261, 5.053, -4.438], [-1.256, 2.509, -4.426], [0.0, 5.036, -3.561], [-2.518, 2.518, -3.561], [-2.518, 5.036, -3.561], [0.0, 0.0, -3.561], [0.0, 2.518, -3.561], [0.0, 6.294, -2.67], [-2.518, 3.777, -2.67], [-2.518, 6.294, -2.67], [0.0, 1.259, -2.67], [0.0, 3.777, -2.67], [1.259, 3.777, -1.78], [-1.259, 1.259, -1.78], [-1.259, 3.777, -1.78], [-1.259, 6.294, -1.78], [-3.777, 3.777, -1.78], [1.259, 5.036, -0.89], [-1.259, 2.518, -0.89], [-1.259, 5.036, -0.89], [-3.777, 2.518, -0.89], [1.259, 2.518, -0.89], [-2.518, 5.036, 0.0], [0.0, 0.0, 0.0], [0.0, 2.518, 0.0], [0.0, 5.036, 0.0], [-2.518, 2.518, 0.0], [-2.518, 6.294, 0.89], [0.0, 1.259, 0.89], [0.0, 3.777, 0.89], [-2.518, 1.259, 0.89], [-2.518, 3.777, 0.89], [-1.259, 3.777, 1.78], [-1.259, 6.294, 1.78], [-3.777, 3.777, 1.78], [1.259, 3.777, 1.78], [-1.259, 1.259, 1.78], [-1.259, 5.036, 2.67], [-3.777, 2.518, 2.67], [1.259, 2.518, 2.67], [1.259, 5.036, 2.67], [-1.259, 2.518, 2.67], [0.0, 2.518, 3.561], [0.0, 5.036, 3.561], [-2.518, 2.518, 3.561], [-2.518, 5.036, 3.561], [0.0, 0.0, 3.561], [0.008, 1.262, 4.425], [-0.02, 6.291, 4.44], [-2.502, 3.778, 4.443], [-2.532, 6.289, 4.469], [0.013, 3.78, 4.478], [-1.271, 1.256, 5.272], [-3.745, 3.784, 5.309], [-1.31, 6.293, 5.361], [-1.241, 3.773, 5.357], [1.271, 3.777, 5.412], [-1.247, 2.466, 6.177], [-3.798, 2.551, 6.209], [1.257, 5.098, 6.243], [-3.768, 4.989, 6.292], [-1.262, 5.027, 6.285], [-2.512, 2.454, 6.99], [0.007, 5.118, 7.068], [-0.018, 2.134, 7.064], [-0.007, 0.479, 7.093], [-2.507, 4.884, 7.254], [-2.547, 1.337, 7.816], [-2.448, 3.519, 7.835], [-0.06, 2.581, 8.373], [-2.5, 5.483, 8.459], [-0.007, 0.214, 8.445], [0.346, 4.618, 9.369], [-3.699, 3.802, 9.886], [-1.328, 5.703, 12.065], [-1.627, 1.41, 12.275], [-0.566, 3.495, 12.29], [1.694, 4.224, 12.703], [-3.244, 3.513, 13.754], [0.321, 3.326, 14.747], [-1.009, 0.845, 14.742], [-1.378, 5.716, 15.413], [-1.644, 2.693, 16.598], [0.942, 1.421, 16.443], [1.118, 4.468, 17.392], [-3.365, 1.969, 18.299], [-2.096, 4.518, 18.306], [-0.085, 1.925, 19.22], [2.026, 4.017, 20.234], [-0.391, 5.218, 19.922], [-2.496, 3.104, 21.042]]}}], "notes_on_the_results": {"notes": ["the relaxation of cell 1 stopped before it had settled, so those values aren't a fully relaxed interface's", "the learned potential has this contact's own cell up to 5% from r²SCAN's, so its choice of cells, and the strain energy that the interface energy rests on, are less sure"]}, "run_times": ["structure search with the learned potential PET-MAD, 2 runs (120 to 215 atoms): 1,212 to 1,228 s each on 16 vCPUs (AMD EPYC).", "r²SCAN relaxation in our DFT code (120 atoms): 430 s on 16 vCPUs (Intel Xeon).", "r²SCAN single point in our DFT code (120 atoms): 715 s on 16 vCPUs (Intel Xeon)."]}